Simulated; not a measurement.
{"formula": "YSc2N3", "space_group": "P-3m1", "property": "Raman spectrum", "method": {"name": "harmonic modes at Γ, from force constants, Born charges and Raman tensors by perturbation theory in r²SCAN, with Placzek's formula for a powder's areas at 532 nm and 300 K, off resonance", "program": "The DFT code, with our own scripts for the modes, their symmetries and their areas", "known_error": "In our tests on 40 insulators, half of 110 measured Raman lines were met within 1.4%, and nine in ten within 7%; the line of largest area was the one that is measured strongest in 8 of 10 crystals (whose spectra we took from memory), and no efficiency was set against a measured one."}, "notes": ["Strongest means of largest area. Widths aren't calculated, and a narrow line may stand taller.", "Only a few kinds of bond are examined in naming a mode's motion, so it may also stretch others."], "caution": "Some of these results are doubtful; see the notes after them.", "structure": {"cell": {"a": 3.278, "c": 8.029}, "sites": [["Y", "1a", 0, 0, 0], ["Sc", "2d", "1/3", "2/3", 0.3404], ["N", "1b", 0, 0, 0.5], ["N", "2d", "1/3", "2/3", 0.8198]], "relaxed_in": "r²SCAN", "starting_structure": "a calculated one from the Open Quantum Materials Database"}, "values": {"lines_allowed_by_symmetry": 4, "strongest_line_cm-1": 389, "strongest_line_percent_of_area": 54, "strongest_line_efficiency_1e-9_per_cm_per_sr": 1300, "total_efficiency_1e-9_per_cm_per_sr": 2400, "lines": [{"frequency_cm-1": 174, "symmetry": "Eg", "area_percent_of_strongest": 2, "kinetic_energy_and_motion": "Sc 98%"}, {"frequency_cm-1": 374, "symmetry": "A1g", "area_percent_of_strongest": 8, "kinetic_energy_and_motion": "Sc 86%"}, {"frequency_cm-1": 389, "symmetry": "Eg", "area_percent_of_strongest": 100, "kinetic_energy_and_motion": "N 98%"}, {"frequency_cm-1": 635, "symmetry": "A1g", "area_percent_of_strongest": 75, "kinetic_energy_and_motion": "N 86%; stretches Sc–N and Y–N"}], "optical_modes_by_where_symmetry_allows_them": {"Raman": "2A1g + 2Eg", "infrared": "3A2u + 3Eu"}, "mean_electronic_permittivity": 10.2}, "ground_state": {"method": "r²SCAN", "program": "dft", "energy_above_hull_meV_per_atom": 54, "magnetic_order": "none"}, "notes_on_the_results": {"notes": ["The line at 635 cm⁻¹ is 75% as strong as the strongest, so the calculation's error could make them change places.", "For the three strongest lines, the sites with at least 15% of the kinetic energy are: N2 (98%) in the Eg line at 389 cm⁻¹; N2 (86%) in the A1g line at 635 cm⁻¹; Sc (86%) in the A1g line at 374 cm⁻¹. An element's sites are numbered in the structure's order.", "With a least direct gap of only 1.12 eV in r²SCAN, the Raman strengths are rough, and in our test a gap of 1.2 eV gave ZnO the wrong strongest line. They grow fast as a gap narrows, so any error in the gap shows in them, and a laser of 2.33 eV that is near the real gap, or above it, gives other strengths, by resonance.", "A separate calculation of its harmonic spectrum, by frozen waves, found no imaginary mode at its own wavevectors.", "The remaining notes are on the crystal's structure and ground state.", "In r²SCAN, a gap as narrow as this crystal's is often half the real one, or less."]}, "run_times": {"this_property": ["r²SCAN DFPT Γ-point phonons, permittivity and Born charges with their ground state (6 atoms, 400 k-points, 1,176-point k-mesh for the density and further k-points of its own for the field's response): 26 s on 16 vCPUs (AMD EPYC).", "r²SCAN DFPT Raman tensors and χ⁽²⁾ with their ground state (6 atoms, 147 k-points, 1,792-point k-mesh for the density and further k-points of its own for the field's response): 1.9 min on 16 vCPUs (AMD EPYC).", "Together these used 37 vCPU-minutes."]}}